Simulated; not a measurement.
{"formula": "PdP2", "space_group": "C2/c", "property": "lattice thermal conductivity", "of": {"temperature_K": 300}, "method": {"name": "the phonons' Boltzmann equation with three-phonon, four-phonon and isotope scattering, and wave-like tunnelling between branches, on forces from r²SCAN", "program": "The DFT code, phono3py 4.13 and FourPhonon 1.3, with our own scripts for the force constants", "known_error": "In our test of r²SCAN near 300 K on 44 crystals that are bonded in three dimensions, it lay typically 13% above single crystals' measured values and 50% above polycrystals', and one in ten was off by a factor of 2."}, "notes": ["The conductivity is a mean over directions, for the perfect lattice as it is at 0 K, whether or not that survives to this temperature.", "The force constants were fitted to the forces in 244 randomly displaced supercells, with Born charges found by perturbation theory with r²SCAN.", "The strongest bonds set the cubic forces' share, which says little of a loosely held atom.", "The carriers' medians are weighted by the heat that each mode carries, and that of the free path needn't be the product of the other two. These medians follow whichever modes still carry the heat, so more scattering can raise them.", "Branches are counted from the lowest at each wavevector.", "The phonons' mesh has 2,178 wavevectors, and a listed mode's share of the heat is that of all its equivalent wavevectors together. The modes nearest Γ also stand for the longer waves that the mesh misses, so their shares, and those of the lowest frequencies, depend on the mesh.", "The grains' walls are taken to scatter every phonon. The values by axis within one grain have the bulk crystal's tunnelling.", "Wavevectors q are in the reciprocal axes of the conventional cell."], "structure": {"cell": {"a": 6.894, "b": 5.864, "c": 5.887, "beta": 121.67}, "sites": [["Pd", "4c", 0.25, 0.25, 0], ["P", "8f", 0.1862, 0.1241, 0.334]], "relaxed_in": "r²SCAN", "starting_structure": "a calculated one from the Materials Project"}, "values": {"conductivity_W_per_m_K": 41, "conductivity_by_axis_W_per_m_K": {"a": 34, "b": 46, "c": 48}, "principal_conductivities_W_per_m_K": [29, 46, 48], "isotopically_pure_conductivity_W_per_m_K": 44, "conductivity_in_100_nm_grains_W_per_m_K": 16, "conductivity_by_axis_within_one_100_nm_grain_W_per_m_K": {"a": 12, "b": 18, "c": 19}, "frequency_below_which_heat_is_carried_in_100_nm_grains_cm-1": {"50%": 109, "90%": 203}, "percent_of_heat_by_the_lowest_three_branches_in_100_nm_grains": 62, "lattice_thermal_diffusivity_mm2_per_s": 20, "isochoric_heat_capacity_MJ_per_m3_K": 2.07, "heat_carriers": {"median_free_path_nm": 200, "median_speed_km_per_s": 3.1, "median_lifetime_ps": 64, "percent_of_heat_capacity_that_carries_half_the_heat": 1.3}, "frequency_below_which_heat_is_carried_cm-1": {"50%": 66, "90%": 153}, "percent_of_heat_by_frequency_cm-1": {"0 to 20": 6, "20 to 40": 18, "40 to 60": 22, "60 to 80": 14, "80 to 100": 12, "100 to 120": 6, "120 to 140": 8, "140 to 160": 5, "160 to 180": 3, "180 to 200": 1, "over 200": 4}, "percent_of_heat_by_branch": {"1": 36, "2": 25, "3": 21, "4": 7, "5": 4, "6": 2, "7 to 18": 6}, "modes_that_carry_the_most_heat": [{"branch": 1, "at": "q = (0, 1/11, 0)", "equivalent_wavevectors": 2, "frequency_cm-1": 13, "speed_km_per_s": 2.6, "lifetime_ps": 1800, "percent_of_heat": 1.8}, {"branch": 3, "at": "q = (1/9, 1/11, 0)", "equivalent_wavevectors": 4, "frequency_cm-1": 46, "speed_km_per_s": 6.3, "lifetime_ps": 140, "percent_of_heat": 1.6}, {"branch": 2, "at": "q = (0, 1/11, 1/11)", "equivalent_wavevectors": 4, "frequency_cm-1": 34, "speed_km_per_s": 4.5, "lifetime_ps": 260, "percent_of_heat": 1.6}, {"branch": 3, "at": "q = (0, 1/11, 0)", "equivalent_wavevectors": 2, "frequency_cm-1": 39, "speed_km_per_s": 7.4, "lifetime_ps": 180, "percent_of_heat": 1.5}, {"branch": 1, "at": "q = (1/9, 0, −1/11)", "equivalent_wavevectors": 2, "frequency_cm-1": 17, "speed_km_per_s": 3.4, "lifetime_ps": 780, "percent_of_heat": 1.5}, {"branch": 3, "at": "q = (0, 0, 1/11)", "equivalent_wavevectors": 2, "frequency_cm-1": 40, "speed_km_per_s": 7.4, "lifetime_ps": 150, "percent_of_heat": 1.4}, {"branch": 2, "at": "q = (1/9, 0, 0)", "equivalent_wavevectors": 2, "frequency_cm-1": 17, "speed_km_per_s": 3.4, "lifetime_ps": 690, "percent_of_heat": 1.4}, {"branch": 2, "at": "q = (1/9, 1/11, −1/11)", "equivalent_wavevectors": 4, "frequency_cm-1": 36, "speed_km_per_s": 4.6, "lifetime_ps": 230, "percent_of_heat": 1.4}], "heat_capacity_weighted_anharmonic_linewidth_percent_of_frequency": 0.33, "cubic_forces_at_classical_thermal_displacements_percent_of_harmonic": 13, "four_phonon_percent_of_heat_carrying_phonons_scattering": 8, "tunnelling_percent_of_conductivity": 0}, "ground_state": {"method": "r²SCAN", "program": "dft", "energy_above_hull_meV_per_atom": 0, "magnetic_order": "none"}, "notes_on_the_results": {"notes": ["The direction of the lowest principal value lies 2° from the normal to b and c.", "The conductivity would be 10% higher without four-phonon scattering, and unchanged in the relaxation-time approximation.", "Our own correction for the longest sound waves, which phono3py's mesh samples poorly, gives 10% of the conductivity.", "By the fitted force constants, the lowest optical mode at Γ is 119 cm⁻¹, with 98% of its kinetic energy on Pd; and the lowest mode of the waves that double the cell, at the zone-boundary point q = (1, 0, 0), is 69 cm⁻¹, with 77% of its kinetic energy on Pd and 23% on P.", "A separate calculation of its harmonic spectrum, by frozen waves, found no imaginary mode at its own wavevectors.", "The remaining notes are on the crystal's structure and ground state.", "At its size, the gap in r²SCAN is typically 20 to 40% too narrow, by our tests, and can be under half the real one."]}, "run_times": {"this_property": ["Drawing of randomly displaced supercells: 1 s on 4 vCPUs (Intel Xeon).", "r²SCAN single point, 246 runs: from 7 s (18 atoms, 18 k-points) to 39 s (30 atoms, 16 k-points) on 4 vCPUs, summing to 70 min.", "r²SCAN single point, 2 runs (30 atoms, 40 k-points): 14 s each on 16 vCPUs (AMD EPYC).", "r²SCAN DFPT permittivity and Born charges with their ground state (6 atoms, 216 k-points, 405-point k-mesh for the density and further k-points of its own for the field's response): 26 s on 16 vCPUs (AMD EPYC).", "phono3py and FourPhonon, phonon Boltzmann transport with three-phonon scattering and randomly sampled four-phonon processes, after a fit of force constants to given forces (6 atoms, 2,178 three-phonon q-points): 7.8 min on 16 vCPUs (AMD EPYC).", "Together these used 7.0 vCPU-hours."]}}